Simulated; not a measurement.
{"formula": "Ba2AgAs", "space_group": "Fm-3m", "property": "phonon spectrum", "method": {"name": "harmonic phonons by finite displacements in r²SCAN+rVV10", "program": "The DFT code for the forces and phonopy 4.13 for the interpolation, with our own scripts for the force constants and sums", "known_error": "In our tests of r²SCAN on insulators without moments, the highest optical frequency at Γ, without any longitudinal shift, was typically 1.3% from the measured one (91 crystals) and the entropy at 298 K 1.2% (62), with nine in ten within about 6 and 4%, but one soft polar mode was 30% too low."}, "notes": ["The force constants are from frozen waves at 8 distinct wavevectors, on a superlattice that is at least 22 Å across.", "The LO–TO splitting is from Born charges and ε∞ found by perturbation theory with r²SCAN.", "The optical frequencies at Γ are without the shift of the longitudinal modes.", "The sums over the modes are given whether or not the crystal survives to each temperature, and leave out anharmonicity and thermal expansion.", "An instability between the calculated wavevectors could be missed, as could a weak one to a uniform strain.", "The Debye temperature is that of a Debye spectrum with the same mean frequency, and can lie far from the usual one, which rests on the sound waves.", "The dispersion's lines are in the reciprocal axes of the conventional cell, and run from Γ up to the wave that doubles the primitive cell. A point with * is interpolated, which is least sure for the lowest branches, and can make a real mode imaginary. At ζ = 0 the longitudinal modes have their shift for that direction."], "caution": "The crystal's structure or ground state is in some doubt; see the notes after the results.", "structure": {"cell": {"a": 7.969}, "sites": [["Ba", "8c", 0.25, 0.25, 0.25], ["Ag", "4a", 0, 0, 0], ["As", "4b", 0.5, 0.5, 0.5]], "relaxed_in": "r²SCAN+rVV10", "starting_structure": "a calculated one from the Alexandria database"}, "values": {"has_imaginary_modes": false, "highest_frequency_cm-1": 140, "optical_frequencies_at_gamma_cm-1": [72, 72, 72, 88, 88, 88, 102, 102, 102], "highest_longitudinal_frequency_at_gamma_cm-1": 140, "frequencies_at_zone_boundary_cm-1": {"X": [38, 38, 45, 55, 55, 66, 81, 81, 108, 112, 112, 114], "L": [42, 42, 56, 65, 65, 80, 85, 87, 87, 110, 110, 122]}, "dispersion_cm-1": {"(ζ, 0, 0)": {"ζ = 0": [0, 0, 0, 72, 72, 73, 88, 88, 88, 102, 102, 140], "ζ = 1/4*": [19, 19, 34, 66, 66, 74, 83, 89, 89, 104, 104, 140], "ζ = 1/2": [35, 35, 55, 55, 56, 70, 82, 88, 88, 108, 108, 137], "ζ = 3/4*": [41, 41, 51, 51, 53, 64, 84, 84, 96, 111, 111, 125], "ζ = 1": [38, 38, 45, 55, 55, 66, 81, 81, 108, 112, 112, 114]}, "(ζ, ζ, 0)": {"ζ = 0": [0, 0, 0, 72, 72, 73, 88, 88, 88, 102, 102, 140], "ζ = 1/4*": [25, 26, 46, 61, 65, 75, 84, 87, 92, 104, 107, 137], "ζ = 1/2": [37, 38, 54, 54, 73, 80, 81, 84, 98, 104, 111, 121], "ζ = 3/4*": [39, 44, 51, 51, 60, 72, 83, 89, 106, 106, 110, 112], "ζ = 1": [38, 38, 45, 55, 55, 66, 81, 81, 108, 112, 112, 114]}, "(ζ, ζ, ζ)": {"ζ = 0": [0, 0, 0, 72, 72, 73, 88, 88, 88, 102, 102, 140], "ζ = 1/8*": [17, 17, 29, 67, 71, 71, 88, 88, 90, 104, 104, 139], "ζ = 1/4": [31, 31, 52, 61, 68, 68, 87, 87, 90, 107, 107, 134], "ζ = 3/8*": [39, 39, 55, 66, 66, 74, 87, 87, 87, 109, 109, 126], "ζ = 1/2": [42, 42, 56, 65, 65, 80, 85, 87, 87, 110, 110, 122]}}, "density_of_states": {"bin_width_cm-1": 10, "percent_of_modes": [0, 0, 1, 7, 9, 17, 8, 8, 15, 8, 13, 9, 3, 2, 0]}, "mean_frequency_cm-1": 77, "mean_frequency_by_element_cm-1": {"Ba": 73, "Ag": 61, "As": 101}, "debye_temperature_of_the_mean_frequency_K": 148, "widest_gap_cm-1": 0, "zero_point_energy_meV_per_atom": 14.4, "vibrational_free_energy_meV_per_atom": {"50 K": 12, "100 K": 2, "200 K": -33, "298 K": -81, "600 K": -272, "1000 K": -586}, "vibrational_entropy_J_per_K_mol_atoms": {"50 K": 11.7, "100 K": 25.5, "200 K": 41.7, "298 K": 51.5, "600 K": 68.8, "1000 K": 81.5}, "isochoric_heat_capacity_J_per_K_mol_atoms": {"50 K": 16.7, "100 K": 22.3, "200 K": 24.2, "298 K": 24.6, "600 K": 24.9, "1000 K": 24.9}, "isochoric_specific_heat_at_298_K_J_per_g_K": 0.215, "mean_on_site_force_constant_N_per_m": {"Ba": 49, "Ag": 26, "As": 47}, "rms_displacement_along_one_axis_at_298_K_Å": {"Ba": 0.125, "Ag": 0.158, "As": 0.116}, "rms_displacement_along_one_axis_at_0_K_Å": {"Ba": 0.044, "Ag": 0.053, "As": 0.049}}, "ground_state": {"method": "r²SCAN+rVV10", "program": "dft", "energy_above_hull_meV_per_atom": 79, "magnetic_order": "none"}, "notes_on_the_results": {"notes": ["The zone's boundary is listed only where a wave doubles the cell. The softest mode there has 53% of its kinetic energy on Ag, 33% on Ba and 14% on As, and moves the atoms mostly across the wavevector. Ag moves furthest.", "The spectrum has no gap wider than 6 cm⁻¹.", "The remaining notes are on the crystal's structure and ground state.", "In r²SCAN+rVV10, a gap as narrow as this crystal's is often half the real one, or less."]}, "run_times": {"this_property": ["r²SCAN+rVV10 single point (4 atoms, 8×8×8 k-mesh): 4 s on 4 vCPUs (AMD EPYC).", "r²SCAN+rVV10 single point, 17 runs: from 20 s (4 atoms, 8×8×8 k-mesh) to 2.0 min (16 atoms, 128 k-points) on 16 vCPUs, summing to 13 min.", "r²SCAN DFPT permittivity and Born charges with their ground state (4 atoms, 7×7×7 k-mesh, 9×9×9 k-mesh for the density and further k-points of its own for the field's response): 37 s on 4 vCPUs (AMD EPYC).", "phonopy, phonon spectrum and thermal properties from given force constants (4 atoms): 2 s on 4 vCPUs (Intel Xeon).", "phonopy, phonon density of states from given force constants (4 atoms): 3 s on 4 vCPUs (Intel Xeon).", "phonopy, phonon dispersion from given force constants (4 atoms): 3 s on 4 vCPUs (Intel Xeon).", "Together these used 3.5 vCPU-hours."]}}